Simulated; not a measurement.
{"formula": "K3Ta2AsSe11", "space_group": "Cc", "property": "a calculation that gave no result", "of": "relaxed structure and ground state", "method": {"name": "SCAN", "program": "VASP 6.6.1", "in_general": "The crystal is relaxed with density functional theory in VASP, a plane-wave PAW code, using SCAN, a meta-GGA functional, with spin. DFT starts from a learned potential's guess (PET-MAD or PET-OMat) where that lies near the starting structure, and from the starting structure too where the guess goes far. A few collinear magnetic orders are tried wherever a moment survives, and the relaxation keeps the starting symmetry unless such an order lowers it. All this is at 0 K, for perfectly ordered crystals, without zero-point energy, spin–orbit coupling, a Hubbard U or long-range dispersion forces. VASP gives the energies, forces and stresses, and our own optimiser moves the atoms and the cell, with the stress corrected for the finite cutoff."}, "notes": ["Its times may leave out other runs that it had begun."], "structure": {"relaxed_in": null, "starting_structure": "a measured one from the Crystallography Open Database", "before_relaxation": {"space_group": "Cc", "cell": {"a": 14.924, "b": 12.938, "c": 9.943, "beta": 100.32}, "sites": [["K", "4a", 0, 0.0675, 0], ["K", "4a", 0.1196, 0.4193, 0.7515], ["K", "4a", 0.2468, 0.0768, 0.6657], ["Ta", "4a", 0.2014, 0.2274, 0.272], ["Ta", "4a", 0.3861, 0.2904, 0.0871], ["As", "4a", 0.4651, 0.1494, 0.818], ["Se", "4a", 0.0383, 0.1704, 0.6733], ["Se", "4a", 0.0902, 0.3098, 0.0718], ["Se", "4a", 0.1208, 0.3481, 0.4265], ["Se", "4a", 0.1297, 0.0765, 0.3289], ["Se", "4a", 0.2062, 0.2015, 0.0126], ["Se", "4a", 0.3006, 0.4625, 0.0241], ["Se", "4a", 0.3089, 0.4046, 0.2488], ["Se", "4a", 0.3337, 0.2471, 0.4821], ["Se", "4a", 0.3703, 0.1554, 0.2944], ["Se", "4a", 0.3952, 0.3136, 0.828], ["Se", "4a", 0.4006, 0.0925, 0.0125]]}}, "notes_on_the_results": {"notes": ["The electrons did not reach self-consistency."]}, "run_times": {"this_calculation": ["The learned potential PET-MAD, first guess at the structure, which DFT may not use (34 atoms): 11 s on 4 vCPUs (Intel Xeon).", "VASP, SCAN single point, 2 runs (34 atoms): 7.5 min (9 k-points, spin-polarised, light settings) and 10 min (24 k-points) on 16 vCPUs (AMD EPYC).", "The learned potential PET-OMat, finite-difference Hessian to precondition DFT's relaxation (34 atoms): 14 s on 4 vCPUs (Intel Xeon).", "VASP, SCAN relaxation (34 atoms, 9 k-points, 5 steps): 45 min on 16 vCPUs (Intel Xeon).", "VASP, SCAN single point with band energies, with its SCF unconverged, 3 runs (34 atoms): from 33 min (12 k-points) to 44 min (24 k-points) on 16 vCPUs, summing to 1.9 h.", "VASP, check of an input that wasn't run, unfinished: 2 s on 16 vCPUs (AMD EPYC).", "Together these used 48 vCPU-hours."]}}